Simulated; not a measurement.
{"formula": "Zr2O(AsO4)2", "space_group": "C2/m", "property": "electronic permittivity and Born charges", "method": {"name": "HSE06 perturbation theory, with the ions held, on the structure from r²SCAN", "program": "dft", "known_error": "In our tests of HSE06 on 19 crystals without moments, the electronic permittivity was typically 2% from the measured one, and at worst 35% too low."}, "notes": ["The indices and the reflectance, at normal incidence, hold well below the gap and above the vibrations, and the polarisability is by Clausius and Mossotti's relation. A single permittivity is a mean over directions, and the single index and the reflectance follow from the mean electronic permittivity. The principal indices are listed lowest first, and the birefringence is their spread.", "Tensors have x along a and y in the plane of a and b, and a Born tensor is that of the atom at its site's listed position, with a row for each direction of the field. An element's sites are numbered in the structure's order.", "The structure's stability wasn't tested in HSE06.", "The remaining notes are on the crystal's structure and ground state.", "The gap in r²SCAN is typically 20 to 30% too narrow, by our tests."], "caution": "The crystal's structure or ground state is in some doubt; see the notes after the results.", "structure": {"cell": {"a": 14.041, "b": 6.864, "c": 10.437, "beta": 132.33}, "sites": [["Zr", "4i", 0.0447, 0, 0.3599], ["Zr", "4i", 0.1502, 0, 0.0946], ["As", "4i", 0.25, 0, 0.8375], ["As", "4i", 0.373, 0, 0.5437], ["O", "4i", 0.042, 0, 0.1564], ["O", "4i", 0.1115, 0, 0.6247], ["O", "4i", 0.168, 0, 0.9055], ["O", "4i", 0.2446, 0, 0.5265], ["O", "4i", 0.3221, 0, 0.3444], ["O", "8j", 0.0377, 0.3003, 0.3509], ["O", "8j", 0.1608, 0.3019, 0.0969]], "relaxed_in": "r²SCAN", "starting_structure": "a guess, made by putting other elements into another crystal's structure, and relaxing or resizing it with learned potentials"}, "values": {"electronic_permittivity": 3.26, "refractive_index": 1.81, "principal_refractive_indices": [1.785, 1.797, 1.834], "birefringence": 0.049, "reflectance_below_the_gap": 0.082, "electronic_polarisability_Å3_per_formula_unit": 19.1, "electronic_permittivity_tensor": [[3.23, 0, 0], [0, 3.36, 0], [0, 0, 3.19]], "born_charges_e": [{"site": "Zr1", "mean": 5.43, "tensor": [[5.44, 0, -0.18], [0, 5.82, 0], [-0.58, 0, 5.03]]}, {"site": "Zr2", "mean": 5.38, "tensor": [[4.82, 0, -0.46], [0, 5.61, 0], [0.01, 0, 5.71]]}, {"site": "As1", "mean": 4.09, "tensor": [[4.19, 0, 0.16], [0, 4.49, 0], [0.15, 0, 3.58]]}, {"site": "As2", "mean": 4.1, "tensor": [[3.76, 0, 0.15], [0, 4.76, 0], [0.13, 0, 3.78]]}, {"site": "O1", "mean": -2.6, "tensor": [[-3.54, 0, 0.6], [0, -1.05, 0], [0.77, 0, -3.2]]}, {"site": "O2", "mean": -2.04, "tensor": [[-2.33, 0, 0.5], [0, -1.1, 0], [0.02, 0, -2.69]]}, {"site": "O3", "mean": -2.2, "tensor": [[-3.07, 0, 0.55], [0, -1.16, 0], [0.77, 0, -2.36]]}, {"site": "O4", "mean": -1.91, "tensor": [[-3.05, 0, -0.79], [0, -1.2, 0], [-0.55, 0, -1.47]]}, {"site": "O5", "mean": -1.98, "tensor": [[-1.24, 0, 0.13], [0, -1.24, 0], [-0.16, 0, -3.46]]}, {"site": "O6", "mean": -2.11, "tensor": [[-1.19, -0.34, -0.18], [-0.32, -3.86, -0.46], [-0.16, -0.78, -1.29]]}, {"site": "O7", "mean": -2.03, "tensor": [[-1.3, -1.02, -0.16], [-0.62, -3.61, -0.35], [-0.13, -0.46, -1.17]]}]}, "ground_state": {"method": "r²SCAN", "program": "dft", "energy_above_hull_meV_per_atom": 0, "magnetic_order": "none"}, "notes_on_the_results": {"notes": ["The remaining notes are on the crystal's structure and ground state.", "Learned potentials relaxed some other structures of this formula and put them higher, and DFT didn't calculate them, so one may still be lower."]}, "run_times": {"this_property": ["HSE06 single point (26 atoms, 12 k-points): 16 s on 16 vCPUs (AMD EPYC).", "HSE06 DFPT permittivity and Born charges with their ground state (26 atoms, 12 k-points, further k-points of its own for the field's response): 4.8 min on 16 vCPUs (Intel Xeon).", "Together these used 80 vCPU-minutes."]}}